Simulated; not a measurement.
{"formula": "CoSCl", "space_group": "Pmmn", "property": "relaxed structure and formation energy", "method": {"name": "r²SCAN+rVV10", "program": "dft", "known_error": "On layered crystals in our tests, it missed measured formation enthalpies by 0.08 eV per atom and volumes by 1.9% on average. Its competing phases and elements may have used any of our builds. Put on one zero, their energies agreed within 0.13 meV per atom in nine of ten, but about one magnetic run in fifty ended in another state."}, "notes": ["A learned potential took the relaxation's first steps, and DFT finished it. No distortion of lower symmetry was looked for, except any that an order of spins or orbitals brings, so the crystal may be unstable against one.", "The hull is built from a list of measured and predicted phases of these elements, in the same method. Most of those were relaxed by a learned potential and then loosely by DFT, which in a few left the potential's cell as it was.", "In our tests the cohesive energies of 22 transition metals missed by 0.4 eV per atom on average, and a compound carries its elements' errors in proportion."], "caution": "Some of these results are doubtful; see the notes after them.", "structure": {"origin_choice": 2, "cell": {"a": 3.279, "b": 4.427, "c": 7.29}, "sites": [["Co", "2a", 0.25, 0.25, 0.1339], ["S", "2b", 0.25, 0.75, 0.0691], ["Cl", "2b", 0.25, 0.75, 0.6516]], "relaxed_in": "r²SCAN+rVV10", "before_relaxation": {"source": "a calculated one, made by putting other elements into a structure from the Materials Project or the Crystallography Open Database and relaxing it with the learned potential PET-OMat", "space_group": "Pmmn", "origin_choice": 2, "cell": {"a": 3.312, "b": 4.444, "c": 8.281}, "sites": [["Co", "2a", 0.25, 0.25, 0.1204], ["S", "2b", 0.25, 0.75, 0.0563], ["Cl", "2b", 0.25, 0.75, 0.6886]]}}, "values": {"formation_energy_eV_per_atom": -0.706, "energy_above_hull_meV_per_atom": 83, "cohesive_energy_eV_per_atom": 3.83, "band_gap_eV": 0.18, "gap_is_direct": false, "least_direct_gap_eV": 0.2, "density_g_per_cm3": 3.97, "volume_Å3_per_atom": 17.64, "magnetic_order": "none", "dimensions_of_bonding": 2, "is_polar": false, "nearest_neighbours_Å": {"Co–S": 2.21, "Co–Cl": 2.27}, "neighbours": {"Co": "4 S (2 at 2.21 and 2 at 2.26 Å) and 2 Cl at 2.27 Å [CoS₄Cl₂ octahedron, angles 82 to 98°]", "S": "4 Co (2 at 2.21 and 2 at 2.26 Å)", "Cl": "2 Co at 2.27 Å (93° apart)"}, "shortest_distances_of_other_pairs_Å": {"Co–Co": 3.28}, "lowest_mixture_of_other_formulas": [{"formula": "CoCl2", "space_group": "R-3m", "share_of_atoms": 0.5, "formation_energy_eV_per_atom": -1.074, "structure_is_from": "the Materials Project"}, {"formula": "CoS2", "space_group": "Pa-3", "share_of_atoms": 0.5, "formation_energy_eV_per_atom": -0.504, "structure_is_from": "the Materials Project"}], "energy_above_that_mixture_meV_per_atom": 83}, "notes_on_the_results": {"notes": ["With a gap as narrow as this crystal's, r²SCAN+rVV10 can put the wrong valley lowest, as it does in Ge.", "Through its 4 S and 2 Cl, Co shares edges with 6 Co, and corners with 2 Co (Co–S–Co 156°).", "The strongest bonds, judged by their lengths, form layers, and the shortest contact between those is Cl–Cl at 3.53 Å.", "The formation energy is relative to ferromagnetic fcc Co (lower in r²SCAN+rVV10 than its usual form), orthorhombic S₈ and Cl₂ molecules.", "Another structure of this formula, one from OQMD in space group C2/m, lies 11 meV per atom below the crystal. That structure has a formation energy of −0.717 eV per atom and 17.5 Å³ per atom, and is listed with 6 atoms in its primitive cell. On its own mesh of k-points, that structure's gap is 1.1 eV in r²SCAN+rVV10.", "No lower state came from starting with parallel or opposed spins.", "The band gap is indirect, from Γ to the zone-boundary point k = (0, 0, 0.5). The least direct gap lies at the zone-boundary point k = (0, 0, 0.5). Here k is in the reciprocal axes of the conventional cell.", "In r²SCAN+rVV10, a gap as narrow as this crystal's is often half the real one, or less."]}, "run_times": {"relaxation_and_ground_state": ["r²SCAN+rVV10 single point, 9 runs (6 atoms): from 7 s (168 k-points, light settings) to 33 s (360 k-points, spin-polarised, light settings) on 4 vCPUs (Intel Xeon), summing to 2.6 min.", "r²SCAN+rVV10 single point, 3 runs (12 atoms, spin-polarised, light settings): from 17 s (180 k-points) to 23 s (192 k-points) on 16 vCPUs (Intel Xeon), summing to 57 s.", "r²SCAN+rVV10 relaxation, 3 runs (6 atoms): from 7 s (168 k-points, 2 steps) to 14 s (168 k-points, 8 steps) on 4 vCPUs, summing to 33 s.", "r²SCAN+rVV10 single point with band energies, 2 runs (6 atoms, 210 k-points): 8 s (bands at 17 k-points) and 13 s (bands at 209 k-points) on 4 vCPUs (AMD EPYC).", "Together these used 29 vCPU-minutes."]}}